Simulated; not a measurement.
{"material": "NbCrN on Si(111)", "family": "metallic compounds on silicon and germanium", "design": {"semiconductor": "Si", "face": "(111)", "contact": "NbCrN"}, "name": "NbCrN on Si(111)", "semiconductor": "Si", "semiconductor_face": "(111)", "contact": "NbCrN", "contact_structure": "relaxed from COD 1528599", "contact_space_group": "P4/nmm", "spin": "none, so any magnetic order is left out", "terminating_element": null, "segregated_element": null, "method": "Periodic cells of alternating semiconductor and contact, each with two interfaces and its own orientation of the contact, which takes the strain. The learned potential PET-MAD chose each cell's endings and arrangement. Our DFT code then relaxed all but the semiconductor's middle in r²SCAN (PAW, 480 eV). A barrier joins r²SCAN's Fermi level to the bulk's HSE06 band edges through the electrostatic potential in that middle, with spin–orbit coupling in the valence edge. It and the interface energy are means of the cell's two interfaces. The interface energy is against the bulk semiconductor and the strained contact, whose strain energy is the learned potential's, at the chemical potentials given, which are in the middle of any range that is left free, and against the pure element for any added atoms. That with no reservoir has each cell at the potentials that favour it least, of those that the two crystals allow. A relaxation has settled once its forces are under 0.12 eV/Å and the next step promises under 0.03 eV, or once they are under 0.35 eV/Å and two steps have gained under 0.03 eV.", "check_against_measurements": {"summary": "This method failed its comparison with measurements on such contacts. Against published barriers of 12 compound contacts on Si and Ge, half of them sputtered nitrides and most with one reading, it was 0.30 eV off (root mean square). The difference between two contacts was 0.36 eV off, which is worse than the 0.26 eV of predicting none, and had the right sign in only 7 of 18 pairs that differ by 0.2 eV or more. Three of the nitrides, including the worst miss, had an amorphous layer at the interface, which the calculation lacks, but it fails without them too. SiGe and interface energies are unchecked. So these values are this method's, and aren't known to be a real contact's.", "properties": {}}, "notes": ["with one cell, the barrier is that of the arrangement found, and another search could give a different one", "every interface is clean and at 0 K; the search lets the outer 3 to 4 Å of each crystal mix, which for a reactive metal can take up most or all of the contact, as that may be only 11 Å thick", "the search is short and can miss the lowest arrangement, and the barriers have no image lowering or band bending", "the k-mesh is shifted to leave out the zone's centre, so states at a band's very edge aren't sampled; a negative barrier means that the Fermi level lies in the band, and its size is rough", "VASP supplied the band edges' small steps from the k-mesh to the true extrema, and the spin–orbit shift"], "electron_barrier_eV": 0.49, "hole_barrier_eV": 0.63, "hse06_band_gap_eV": 1.12, "interface_energy_J_per_m2": 0.47, "interface_energy_with_no_reservoir_J_per_m2": 2.33, "values_are": "means over the cells", "cells_without_a_result": 0, "barrier_standard_error_eV": 0.14, "barrier_standard_error_is": "from the 0.14 eV by which such a contact's cells usually scatter", "chemical_potentials_against_the_elements_eV": {"Si": 0.0, "Nb": -0.89, "Cr": -0.89, "N": -0.89}, "cells": [{"contact_face": "(001)", "contact_strains_percent": [4.9, -6.6], "area_angstrom2": 115.3, "formula": "Cr52N80Nb78Si140", "electron_barrier_eV": 0.49, "hole_barrier_eV": 0.63, "interface_energy_J_per_m2": 0.47, "k_mesh": [4, 2, 1], "largest_force_eV_per_angstrom": 0.16, "relaxation_settled": true, "thickest_mixed_layer_angstrom": 0.0, "contact_atoms": 210, "contact_atoms_over_3.6_angstrom_from_the_semiconductors": 156, "structure_from_the_learned_potential": {"lattice_angstrom": [[0.0, 6.662, 0.0], [-17.309, -3.331, 0.0], [-3.434, -3.574, 44.419]], "species": ["Nb", "Nb", "Nb", "Nb", "Nb", "Nb", "Nb", "Nb", "Nb", "Nb", "Nb", "Nb", "Nb", "N", "N", "N", "N", "N", "N", "N", "N", "N", "N", "N", "N", "N", "N", "N", "N", "N", "N", "N", "N", "N", "N", "N", "N", "N", "N", "Nb", "Nb", "Nb", "Nb", "Nb", "Nb", "Nb", "Nb", "Nb", "Nb", "Nb", "Nb", "Nb", "N", "Si", "Si", "Si", "Si", "Si", "Si", "Si", "Si", "Si", "Si", "Si", "Si", "Si", "Si", "Si", "Si", "Si", "Si", "Si", "Si", "Si", "Si", "Si", "Si", "Si", "Si", "Si", "Si", "Si", "Si", "Si", "Si", "Si", "Si", "Si", "Si", "Si", "Si", "Si", "Si", "Si", "Si", "Si", "Si", "Si", "Si", "Si", "Si", "Si", "Si", "Si", "Si", "Si", "Si", "Si", "Si", "Si", "Si", "Si", "Si", "Si", "Si", "Si", "Si", "Si", "Si", "Si", "Si", "Si", "Si", "Si", "Si", "Si", "Si", "Si", "Si", "Si", "Si", "Si", "Si", "Si", "Si", "Si", "Si", "Si", "Si", "Si", "Si", "Si", "Si", "Si", "Si", "Si", "Si", "Si", "Si", "Si", "Si", "Si", "Si", "Si", "Si", "Si", "Si", "Si", "Si", "Si", "Si", "Si", "Si", "Si", "Si", "Si", "Si", "Si", "Si", "Si", "Si", "Si", "Si", "Si", "Si", "Si", "Si", "Si", "Si", "Si", "Si", "Si", "Si", "Si", "Si", "Si", "Si", "Si", "Si", "Si", "Si", "Si", "Si", "N", "Nb", "Nb", "Nb", "Nb", "Nb", "Nb", "Nb", "Nb", "Nb", "Nb", "Nb", "Nb", "Nb", "N", "N", "N", "N", "N", "N", "N", "N", "N", "N", "N", "N", "N", "N", "N", "N", "N", "N", "N", "N", "N", "N", "N", "N", "N", "N", "Nb", "Nb", "Nb", "Nb", "Nb", "Nb", "Nb", "Nb", "Nb", "Nb", "Nb", "Nb", "Nb", "Cr", "Cr", "Cr", "Cr", "Cr", "Cr", "Cr", "Cr", "Cr", "Cr", "Cr", "Cr", "Cr", "Cr", "Cr", "Cr", "Cr", "Cr", "Cr", "Cr", "Cr", "Cr", "Cr", "Cr", "Cr", "Cr", "Nb", "Nb", "Nb", "Nb", "Nb", "Nb", "Nb", "Nb", "Nb", "Nb", "Nb", "Nb", "Nb", "N", "N", "N", "N", "N", "N", "N", "N", "N", "N", "N", "N", "N", "N", "N", "N", "N", "N", "N", "N", "N", "N", "N", "N", "N", "N", "Nb", "Nb", "Nb", "Nb", "Nb", "Nb", "Nb", "Nb", "Nb", "Nb", "Nb", "Nb", "Nb", "Cr", "Cr", "Cr", "Cr", "Cr", "Cr", "Cr", "Cr", "Cr", "Cr", "Cr", "Cr", "Cr", "Cr", "Cr", "Cr", "Cr", "Cr", "Cr", "Cr", "Cr", "Cr", "Cr", "Cr", "Cr", "Cr"], "cartesian_positions_angstrom": [[-11.693, 0.615, -16.525], [-13.023, 3.41, -16.522], [-10.305, 4.439, -16.512], [-3.649, 3.702, -16.498], [-5.034, -0.127, -16.492], [-14.352, -0.398, -16.509], [-15.674, 2.414, -16.5], [-2.311, 0.903, -16.481], [-7.668, -1.178, -16.486], [-8.976, 1.651, -16.474], [-16.996, -1.449, -16.48], [-0.993, 4.712, -16.472], [-6.366, 2.664, -16.454], [-0.348, -0.029, -16.3], [-7.009, 0.743, -16.281], [-1.674, 2.808, -16.287], [-8.332, 3.567, -16.278], [-13.668, 1.506, -16.304], [-4.339, 1.786, -16.254], [-9.681, -0.277, -16.259], [-12.327, -1.324, -16.248], [-3.013, 5.638, -16.235], [-14.992, -2.331, -16.249], [-10.997, 2.524, -16.242], [-16.33, 0.485, -16.243], [-5.658, 4.589, -16.214], [-13.052, 3.344, -14.293], [-14.365, -0.334, -14.294], [-15.703, 2.417, -14.285], [-16.988, -1.486, -14.265], [-0.942, 4.673, -14.188], [-2.258, 0.97, -14.177], [-7.669, -1.188, -14.179], [-11.706, 0.584, -14.174], [-5.004, -0.102, -14.161], [-10.34, 4.428, -14.163], [-3.652, 3.754, -14.109], [-6.406, 2.641, -14.111], [-8.966, 1.674, -14.097], [-12.412, -1.303, -14.083], [-2.872, 5.623, -14.07], [-9.576, -0.348, -14.059], [-4.369, 1.828, -14.05], [-11.028, 2.51, -14.045], [-5.751, 4.681, -13.978], [-16.325, 0.474, -13.754], [-14.954, -2.341, -13.743], [-13.683, 1.53, -13.572], [-1.698, 2.803, -13.439], [-0.365, 0.014, -13.436], [-8.388, 3.53, -13.407], [-6.998, 0.752, -13.371], [-15.182, 1.11, -12.013], [-15.288, 2.825, -11.57], [-9.577, -1.048, -11.5], [-13.334, -1.401, -11.492], [-2.084, 5.605, -11.457], [-3.928, 2.164, -11.453], [-11.711, 2.093, -11.456], [-0.147, 2.238, -11.422], [-5.772, 5.537, -11.425], [-7.627, 2.227, -11.247], [-15.292, -0.238, -10.884], [-9.722, 3.301, -10.818], [-2.042, 3.392, -10.634], [-0.086, 0.011, -10.623], [-11.548, -0.085, -10.614], [-7.703, -0.045, -10.57], [-3.913, 0.028, -10.521], [-5.741, 3.369, -10.503], [-13.378, 3.278, -10.343], [-15.368, 0.02, -8.412], [-9.603, 3.336, -8.367], [-1.932, 3.331, -8.264], [-0.017, 6.652, -8.258], [-11.534, -0.019, -8.253], [-7.674, 0.016, -8.219], [-3.856, 0.005, -8.194], [-5.744, 3.354, -8.176], [-13.44, 3.324, -8.064], [-17.288, 1.088, -7.508], [-9.616, 1.132, -7.49], [-15.399, -2.182, -7.488], [-7.701, 4.442, -7.477], [-13.467, 1.07, -7.457], [-1.928, 1.115, -7.46], [-11.486, 4.44, -7.445], [-5.764, 1.127, -7.437], [-3.827, 4.454, -7.433], [-7.693, 4.442, -5.104], [-3.846, 4.442, -5.104], [-5.77, 1.11, -5.104], [0.0, 4.442, -5.104], [-1.923, 1.11, -5.104], [-13.462, 1.11, -5.104], [-15.386, -2.221, -5.104], [-9.616, 1.11, -5.104], [-11.539, 4.442, -5.104], [-5.77, 5.552, -4.318], [-1.923, 5.552, -4.318], [-3.846, 2.221, -4.318], [-15.386, 2.221, -4.318], [0.0, 2.221, -4.318], [-11.539, 2.221, -4.318], [-13.462, -1.11, -4.318], [-7.693, 2.221, -4.318], [-9.616, -1.11, -4.318], [-5.77, 5.552, -1.963], [-1.923, 5.552, -1.963], [-3.846, 2.221, -1.963], [-15.386, 2.221, -1.963], [0.0, 2.221, -1.963], [-11.539, 2.221, -1.963], [-13.462, -1.11, -1.963], [-7.693, 2.221, -1.963], [-9.616, -1.11, -1.963], [-3.846, 0.0, -1.178], [0.0, 6.662, -1.178], [-1.923, 3.331, -1.178], [-13.462, 3.331, -1.178], [-15.386, 0.0, -1.178], [-9.616, 3.331, -1.178], [-11.539, 0.0, -1.178], [-5.77, 3.331, -1.178], [-7.693, 0.0, -1.178], [-3.846, 0.0, 1.178], [0.0, 6.662, 1.178], [-1.923, 3.331, 1.178], [-13.462, 3.331, 1.178], [-15.386, 0.0, 1.178], [-9.616, 3.331, 1.178], [-11.539, 0.0, 1.178], [-5.77, 3.331, 1.178], [-7.693, 0.0, 1.178], [-1.923, 1.11, 1.963], [-15.386, -2.221, 1.963], [0.0, 4.442, 1.963], [-11.539, 4.442, 1.963], [-13.462, 1.11, 1.963], [-7.693, 4.442, 1.963], [-9.616, 1.11, 1.963], [-3.846, 4.442, 1.963], [-5.77, 1.11, 1.963], [-1.923, 1.11, 4.318], [-15.386, -2.221, 4.318], [0.0, 4.442, 4.318], [-11.539, 4.442, 4.318], [-13.462, 1.11, 4.318], [-7.693, 4.442, 4.318], [-9.616, 1.11, 4.318], [-3.846, 4.442, 4.318], [-5.77, 1.11, 4.318], [0.0, 2.221, 5.104], [-13.462, -1.11, 5.104], [-15.386, 2.221, 5.104], [-9.616, -1.11, 5.104], [-11.539, 2.221, 5.104], [-5.77, 5.552, 5.104], [-7.693, 2.221, 5.104], [-1.923, 5.552, 5.104], [-3.846, 2.221, 5.104], [-7.73, 2.216, 7.428], [-5.795, -1.093, 7.43], [-3.881, 2.249, 7.444], [-17.297, -1.1, 7.451], [-15.28, 2.235, 7.47], [-1.864, 5.561, 7.479], [-9.684, -1.121, 7.472], [-13.415, -1.17, 7.491], [-11.548, 2.192, 7.534], [-3.839, 0.011, 8.113], [-15.332, -0.003, 8.156], [-7.737, -0.013, 8.188], [-5.834, 3.362, 8.198], [-1.945, 3.316, 8.21], [-17.193, 3.341, 8.247], [-9.602, 3.308, 8.36], [-11.568, -0.021, 8.418], [-13.403, 3.308, 8.454], [-3.949, -0.061, 10.431], [-8.831, 4.23, 10.444], [-6.548, 3.42, 10.464], [-15.292, -0.036, 10.487], [-8.094, 0.036, 10.518], [-16.923, -2.922, 10.528], [-9.759, 1.78, 10.556], [-2.073, 3.33, 10.57], [-4.29, 4.29, 10.65], [-0.056, 4.564, 10.792], [-11.718, -0.117, 10.832], [-5.945, 1.158, 10.932], [-13.23, 3.111, 10.891], [-1.89, 0.939, 10.982], [-15.912, -1.581, 11.116], [-9.745, -0.895, 12.534], [-13.751, 0.896, 12.543], [-8.479, 2.938, 12.696], [-11.166, 1.918, 12.704], [-15.099, -2.912, 12.724], [-3.1, 4.946, 12.819], [-16.444, -0.149, 12.853], [-12.424, -1.901, 12.846], [-0.474, 6.048, 12.891], [-5.732, 3.926, 12.892], [-4.436, 1.086, 13.024], [-7.128, 0.141, 13.074], [-1.814, 2.181, 13.196], [-10.435, 3.876, 13.267], [-7.775, 4.823, 13.332], [-15.724, 1.81, 13.334], [-14.382, -1.018, 13.328], [-9.14, 1.002, 13.367], [-13.117, 2.781, 13.371], [-11.757, 0.035, 13.387], [-5.08, -0.859, 13.458], [-3.806, 3.07, 13.475], [-1.133, 4.131, 13.473], [-17.109, -2.04, 13.474], [-6.506, 2.108, 13.499], [-2.487, 0.155, 13.544], [-12.43, -1.927, 15.328], [-7.112, 0.11, 15.372], [-16.425, -0.131, 15.369], [-4.461, 1.14, 15.397], [-15.088, 3.714, 15.376], [-0.438, 6.011, 15.414], [-11.104, 1.926, 15.384], [-5.792, 3.962, 15.45], [-8.462, 2.941, 15.421], [-1.792, 2.167, 15.433], [-13.762, 0.892, 15.404], [-9.772, -0.904, 15.416], [-3.118, 4.97, 15.494], [-15.738, 1.789, 15.587], [-10.44, 3.848, 15.581], [-9.132, 1.018, 15.602], [-14.418, -1.025, 15.584], [-11.766, 0.003, 15.6], [-13.099, 2.805, 15.597], [-7.797, 4.847, 15.628], [-17.072, -2.06, 15.651], [-5.108, -0.793, 15.68], [-6.478, 2.052, 15.677], [-1.11, 4.105, 15.691], [-3.801, 3.067, 15.698], [-2.446, 0.218, 15.707], [-11.11, 1.927, 17.421], [-9.782, -0.902, 17.432], [-8.463, 2.944, 17.446], [-13.764, 0.894, 17.425], [-12.435, -1.924, 17.396], [-16.414, -0.128, 17.422], [-15.082, 3.715, 17.418], [-1.781, 2.172, 17.455], [-0.432, 6.018, 17.451], [-4.46, 1.142, 17.453], [-3.12, 4.984, 17.497], [-7.125, 0.119, 17.427], [-5.799, 3.968, 17.473], [-9.116, 1.018, 18.698], [-7.786, 4.864, 18.705], [-6.457, 2.036, 18.714], [-11.772, -0.007, 18.684], [-10.445, 3.837, 18.689], [-14.428, -1.03, 18.684], [-13.098, 2.819, 18.682], [-17.086, -2.052, 18.7], [-15.755, 1.789, 18.689], [-2.448, 0.253, 18.724], [-1.111, 4.092, 18.715], [-5.123, -0.777, 18.721], [-3.788, 3.059, 18.726], [-11.107, 1.913, 20.453], [-9.778, -0.906, 20.456], [-8.448, 2.937, 20.464], [-13.765, 0.888, 20.448], [-12.437, -1.93, 20.447], [-16.427, -0.137, 20.454], [-15.095, 3.708, 20.449], [-1.783, 2.168, 20.467], [-0.449, 6.013, 20.462], [-4.453, 1.143, 20.472], [-3.118, 4.987, 20.475], [-7.117, 0.118, 20.466], [-5.787, 3.961, 20.474], [-9.112, 1.014, 20.762], [-7.782, 4.858, 20.767], [-6.45, 2.039, 20.773], [-11.771, -0.01, 20.75], [-10.442, 3.834, 20.755], [-14.43, -1.034, 20.749], [-13.101, 2.81, 20.748], [-17.091, -2.059, 20.759], [-15.759, 1.785, 20.752], [-2.449, 0.246, 20.775], [-1.116, 4.09, 20.768], [-5.117, -0.78, 20.777], [-3.784, 3.064, 20.778], [-11.107, 1.915, 22.8], [-9.776, -0.903, 22.807], [-8.446, 2.941, 22.811], [-13.767, 0.889, 22.797], [-12.436, -1.929, 22.799], [-16.429, -0.136, 22.795], [-15.098, 3.708, 22.797], [-1.785, 2.171, 22.801], [-0.452, 6.014, 22.797], [-4.452, 1.146, 22.807], [-3.118, 4.989, 22.805], [-7.114, 0.122, 22.813], [-5.783, 3.965, 22.811], [-9.109, 1.02, 23.117], [-7.78, 4.863, 23.12], [-6.451, 2.044, 23.12], [-11.771, -0.006, 23.108], [-10.441, 3.837, 23.111], [-14.431, -1.033, 23.106], [-13.103, 2.811, 23.107], [-17.094, -2.058, 23.104], [-15.761, 1.786, 23.106], [-2.45, 0.249, 23.105], [-1.116, 4.092, 23.104], [-5.117, -0.775, 23.114], [-3.784, 3.067, 23.109], [-11.106, 1.919, 24.861], [-9.772, -0.895, 24.87], [-8.443, 2.944, 24.873], [-13.769, 0.891, 24.859], [-12.439, -1.929, 24.862], [-16.432, -0.131, 24.854], [-15.098, 3.706, 24.857], [-1.789, 2.172, 24.857], [-0.458, 6.012, 24.854], [-4.45, 1.151, 24.863], [-3.117, 4.996, 24.861], [-7.115, 0.131, 24.874], [-5.783, 3.967, 24.869], [-9.105, 1.018, 26.157], [-7.776, 4.87, 26.15], [-6.441, 2.054, 26.156], [-11.764, -0.008, 26.117], [-10.442, 3.842, 26.119], [-14.43, -1.038, 26.137], [-13.103, 2.814, 26.137], [-17.104, -2.06, 26.098], [-15.769, 1.778, 26.137], [-2.454, 0.249, 26.124], [-1.124, 4.095, 26.122], [-5.108, -0.768, 26.115], [-3.781, 3.068, 26.108]]}, "structure_relaxed_in_r2scan": {"lattice_angstrom": [[0.0, 6.662, 0.0], [-17.309, -3.331, 0.0], [-3.544, -3.653, 44.265]], "species": ["Nb", "Nb", "Nb", "Nb", "Nb", "Nb", "Nb", "Nb", "Nb", "Nb", "Nb", "Nb", "Nb", "N", "N", "N", "N", "N", "N", "N", "N", "N", "N", "N", "N", "N", "N", "N", "N", "N", "N", "N", "N", "N", "N", "N", "N", "N", "N", "Nb", "Nb", "Nb", "Nb", "Nb", "Nb", "Nb", "Nb", "Nb", "Nb", "Nb", "Nb", "Nb", "N", "Si", "Si", "Si", "Si", "Si", "Si", "Si", "Si", "Si", "Si", "Si", "Si", "Si", "Si", "Si", "Si", "Si", "Si", "Si", "Si", "Si", "Si", "Si", "Si", "Si", "Si", "Si", "Si", "Si", "Si", "Si", "Si", "Si", "Si", "Si", "Si", "Si", "Si", "Si", "Si", "Si", "Si", "Si", "Si", "Si", "Si", "Si", "Si", "Si", "Si", "Si", "Si", "Si", "Si", "Si", "Si", "Si", "Si", "Si", "Si", "Si", "Si", "Si", "Si", "Si", "Si", "Si", "Si", "Si", "Si", "Si", "Si", "Si", "Si", "Si", "Si", "Si", "Si", "Si", "Si", "Si", "Si", "Si", "Si", "Si", "Si", "Si", "Si", "Si", "Si", "Si", "Si", "Si", "Si", "Si", "Si", "Si", "Si", "Si", "Si", "Si", "Si", "Si", "Si", "Si", "Si", "Si", "Si", "Si", "Si", "Si", "Si", "Si", "Si", "Si", "Si", "Si", "Si", "Si", "Si", "Si", "Si", "Si", "Si", "Si", "Si", "Si", "Si", "Si", "Si", "Si", "Si", "Si", "Si", "Si", "Si", "Si", "Si", "Si", "Si", "N", "Nb", "Nb", "Nb", "Nb", "Nb", "Nb", "Nb", "Nb", "Nb", "Nb", "Nb", "Nb", "Nb", "N", "N", "N", "N", "N", "N", "N", "N", "N", "N", "N", "N", "N", "N", "N", "N", "N", "N", "N", "N", "N", "N", "N", "N", "N", "N", "Nb", "Nb", "Nb", "Nb", "Nb", "Nb", "Nb", "Nb", "Nb", "Nb", "Nb", "Nb", "Nb", "Cr", "Cr", "Cr", "Cr", "Cr", "Cr", "Cr", "Cr", "Cr", "Cr", "Cr", "Cr", "Cr", "Cr", "Cr", "Cr", "Cr", "Cr", "Cr", "Cr", "Cr", "Cr", "Cr", "Cr", "Cr", "Cr", "Nb", "Nb", "Nb", "Nb", "Nb", "Nb", "Nb", "Nb", "Nb", "Nb", "Nb", "Nb", "Nb", "N", "N", "N", "N", "N", "N", "N", "N", "N", "N", "N", "N", "N", "N", "N", "N", "N", "N", "N", "N", "N", "N", "N", "N", "N", "N", "Nb", "Nb", "Nb", "Nb", "Nb", "Nb", "Nb", "Nb", "Nb", "Nb", "Nb", "Nb", "Nb", "Cr", "Cr", "Cr", "Cr", "Cr", "Cr", "Cr", "Cr", "Cr", "Cr", "Cr", "Cr", "Cr", "Cr", "Cr", "Cr", "Cr", "Cr", "Cr", "Cr", "Cr", "Cr", "Cr", "Cr", "Cr", "Cr"], "cartesian_positions_angstrom": [[-11.642, 0.693, -16.456], [-12.917, 3.451, -16.466], [-10.228, 4.493, -16.473], [-3.554, 3.749, -16.451], [-4.968, -0.069, -16.461], [-14.27, -0.347, -16.467], [-15.58, 2.462, -16.465], [-2.23, 0.971, -16.46], [-7.577, -1.123, -16.444], [-8.908, 1.712, -16.456], [-16.942, -1.386, -16.452], [-0.907, 4.773, -16.438], [-6.284, 2.735, -16.442], [-0.259, 0.026, -16.247], [-6.94, 0.809, -16.155], [-1.597, 2.876, -16.2], [-8.258, 3.629, -16.165], [-13.608, 1.559, -16.172], [-4.263, 1.841, -16.227], [-9.614, -0.207, -16.261], [-12.24, -1.269, -16.206], [-2.944, 5.711, -16.231], [-14.917, -2.279, -16.183], [-10.906, 2.581, -16.145], [-16.246, 0.534, -16.175], [-5.559, 4.633, -16.199], [-12.942, 3.412, -14.18], [-14.285, -0.332, -14.228], [-15.623, 2.448, -14.25], [-16.948, -1.434, -14.246], [-0.88, 4.768, -14.152], [-2.176, 1.016, -14.108], [-7.599, -1.128, -14.155], [-11.617, 0.653, -14.128], [-4.903, -0.051, -14.167], [-10.271, 4.504, -14.187], [-3.565, 3.808, -14.122], [-6.286, 2.752, -14.14], [-8.876, 1.694, -14.114], [-12.319, -1.242, -14.025], [-2.823, 5.691, -14.07], [-9.505, -0.286, -14.036], [-4.262, 1.884, -13.976], [-10.921, 2.591, -13.874], [-5.664, 4.721, -13.914], [-16.258, 0.496, -13.787], [-14.911, -2.325, -13.765], [-13.617, 1.564, -13.597], [-1.601, 2.878, -13.414], [-0.289, 0.104, -13.388], [-8.339, 3.593, -13.521], [-6.868, 0.833, -13.586], [-15.19, 1.116, -12.035], [-15.392, 2.811, -11.591], [-9.578, -1.019, -11.471], [-13.294, -1.372, -11.44], [-2.06, 5.565, -11.404], [-3.893, 2.209, -11.379], [-11.834, 2.057, -11.394], [-0.087, 2.182, -11.394], [-5.774, 5.581, -11.395], [-7.552, 2.206, -11.35], [-15.257, -0.23, -10.88], [-9.726, 3.28, -10.988], [-1.984, 3.354, -10.569], [-0.149, -0.027, -10.535], [-11.531, -0.092, -10.569], [-7.705, -0.018, -10.548], [-3.908, 0.028, -10.524], [-5.744, 3.386, -10.512], [-13.483, 3.29, -10.347], [-15.366, 0.026, -8.415], [-9.613, 3.317, -8.447], [-1.921, 3.336, -8.216], [-0.019, 6.649, -8.194], [-11.54, -0.02, -8.223], [-7.682, 0.011, -8.209], [-3.852, 0.007, -8.199], [-5.757, 3.351, -8.187], [-13.456, 3.325, -8.07], [-17.276, 1.083, -7.486], [-9.618, 1.134, -7.495], [-15.401, -2.18, -7.48], [-7.722, 4.427, -7.493], [-13.477, 1.072, -7.452], [-1.934, 1.111, -7.447], [-11.483, 4.418, -7.463], [-5.768, 1.119, -7.438], [-3.839, 4.451, -7.434], [-7.693, 4.442, -5.104], [-3.846, 4.442, -5.104], [-5.77, 1.11, -5.104], [0.0, 4.442, -5.104], [-1.923, 1.11, -5.104], [-13.462, 1.11, -5.104], [-15.386, -2.221, -5.104], [-9.616, 1.11, -5.104], [-11.539, 4.442, -5.104], [-5.77, 5.552, -4.318], [-1.923, 5.552, -4.318], [-3.846, 2.221, -4.318], [-15.386, 2.221, -4.318], [0.0, 2.221, -4.318], [-11.539, 2.221, -4.318], [-13.462, -1.11, -4.318], [-7.693, 2.221, -4.318], [-9.616, -1.11, -4.318], [-5.77, 5.552, -1.963], [-1.923, 5.552, -1.963], [-3.846, 2.221, -1.963], [-15.386, 2.221, -1.963], [0.0, 2.221, -1.963], [-11.539, 2.221, -1.963], [-13.462, -1.11, -1.963], [-7.693, 2.221, -1.963], [-9.616, -1.11, -1.963], [-3.846, 0.0, -1.178], [0.0, 6.662, -1.178], [-1.923, 3.331, -1.178], [-13.462, 3.331, -1.178], [-15.386, 0.0, -1.178], [-9.616, 3.331, -1.178], [-11.539, 0.0, -1.178], [-5.77, 3.331, -1.178], [-7.693, 0.0, -1.178], [-3.846, 0.0, 1.178], [0.0, 6.662, 1.178], [-1.923, 3.331, 1.178], [-13.462, 3.331, 1.178], [-15.386, 0.0, 1.178], [-9.616, 3.331, 1.178], [-11.539, 0.0, 1.178], [-5.77, 3.331, 1.178], [-7.693, 0.0, 1.178], [-1.923, 1.11, 1.963], [-15.386, -2.221, 1.963], [0.0, 4.442, 1.963], [-11.539, 4.442, 1.963], [-13.462, 1.11, 1.963], [-7.693, 4.442, 1.963], [-9.616, 1.11, 1.963], [-3.846, 4.442, 1.963], [-5.77, 1.11, 1.963], [-1.923, 1.11, 4.318], [-15.386, -2.221, 4.318], [0.0, 4.442, 4.318], [-11.539, 4.442, 4.318], [-13.462, 1.11, 4.318], [-7.693, 4.442, 4.318], [-9.616, 1.11, 4.318], [-3.846, 4.442, 4.318], [-5.77, 1.11, 4.318], [0.0, 2.221, 5.104], [-13.462, -1.11, 5.104], [-15.386, 2.221, 5.104], [-9.616, -1.11, 5.104], [-11.539, 2.221, 5.104], [-5.77, 5.552, 5.104], [-7.693, 2.221, 5.104], [-1.923, 5.552, 5.104], [-3.846, 2.221, 5.104], [-7.699, 2.228, 7.438], [-5.791, -1.106, 7.447], [-3.855, 2.236, 7.457], [-17.274, -1.096, 7.451], [-15.286, 2.247, 7.454], [-1.86, 5.555, 7.492], [-9.685, -1.115, 7.445], [-13.416, -1.158, 7.487], [-11.546, 2.206, 7.499], [-3.839, -0.003, 8.139], [-15.323, 0.016, 8.163], [-7.744, -0.013, 8.171], [-5.781, 3.354, 8.263], [-1.916, 3.304, 8.242], [-17.188, 3.344, 8.242], [-9.602, 3.31, 8.316], [-11.559, -0.001, 8.372], [-13.404, 3.309, 8.422], [-3.968, -0.156, 10.463], [-8.843, 4.257, 10.404], [-6.66, 3.325, 10.507], [-15.232, -0.056, 10.487], [-8.159, 0.008, 10.478], [-16.87, -2.953, 10.528], [-9.79, 1.792, 10.455], [-2.099, 3.268, 10.599], [-4.384, 4.184, 10.6], [-0.062, 4.53, 10.702], [-11.748, -0.11, 10.793], [-6.002, 1.054, 10.873], [-13.238, 3.061, 10.866], [-1.875, 0.836, 10.898], [-15.871, -1.601, 11.085], [-9.786, -0.895, 12.513], [-13.747, 0.86, 12.552], [-8.482, 2.9, 12.652], [-11.194, 1.915, 12.581], [-15.112, -2.942, 12.707], [-3.11, 4.924, 12.803], [-16.481, -0.14, 12.779], [-12.421, -1.927, 12.784], [-0.515, 6.05, 12.826], [-5.772, 3.889, 12.894], [-4.496, 1.076, 13.017], [-7.19, 0.104, 13.042], [-1.869, 2.15, 13.074], [-10.473, 3.844, 13.209], [-7.796, 4.794, 13.275], [-15.759, 1.788, 13.258], [-14.39, -1.047, 13.26], [-9.165, 0.975, 13.346], [-13.154, 2.775, 13.321], [-11.765, 0.024, 13.328], [-5.123, -0.876, 13.369], [-3.836, 3.044, 13.416], [-1.166, 4.119, 13.42], [-17.159, -2.024, 13.406], [-6.549, 2.06, 13.455], [-2.522, 0.147, 13.493], [-12.459, -1.948, 15.27], [-7.142, 0.08, 15.334], [-16.457, -0.146, 15.325], [-4.501, 1.121, 15.336], [-15.13, 3.699, 15.281], [-0.474, 6.001, 15.354], [-11.15, 1.908, 15.358], [-5.824, 3.936, 15.377], [-8.5, 2.917, 15.362], [-1.825, 2.154, 15.38], [-13.795, 0.873, 15.333], [-9.802, -0.934, 15.356], [-3.148, 4.946, 15.408], [-15.778, 1.771, 15.549], [-10.475, 3.82, 15.546], [-9.178, 0.996, 15.56], [-14.447, -1.045, 15.537], [-11.798, -0.015, 15.549], [-13.142, 2.788, 15.541], [-7.822, 4.82, 15.589], [-17.108, -2.072, 15.596], [-5.129, -0.821, 15.629], [-6.53, 2.033, 15.629], [-1.141, 4.089, 15.622], [-3.832, 3.047, 15.65], [-2.478, 0.2, 15.636], [-11.152, 1.905, 17.376], [-9.817, -0.927, 17.376], [-8.498, 2.919, 17.388], [-13.802, 0.87, 17.36], [-12.467, -1.949, 17.333], [-16.451, -0.155, 17.37], [-15.116, 3.691, 17.346], [-1.813, 2.142, 17.398], [-0.462, 5.989, 17.392], [-4.496, 1.121, 17.389], [-3.149, 4.96, 17.426], [-7.157, 0.093, 17.371], [-5.829, 3.941, 17.405], [-9.143, 0.992, 18.632], [-7.814, 4.833, 18.64], [-6.478, 2.01, 18.656], [-11.806, -0.029, 18.617], [-10.479, 3.815, 18.622], [-14.468, -1.051, 18.612], [-13.138, 2.795, 18.614], [-17.128, -2.073, 18.636], [-15.8, 1.773, 18.622], [-2.485, 0.229, 18.659], [-1.152, 4.071, 18.652], [-5.15, -0.802, 18.658], [-3.818, 3.04, 18.663], [-11.141, 1.892, 20.368], [-9.809, -0.928, 20.373], [-8.476, 2.915, 20.38], [-13.802, 0.869, 20.36], [-12.471, -1.95, 20.357], [-16.465, -0.155, 20.373], [-15.133, 3.688, 20.362], [-1.819, 2.15, 20.394], [-0.486, 5.994, 20.385], [-4.483, 1.122, 20.396], [-3.152, 4.967, 20.399], [-7.146, 0.096, 20.385], [-5.815, 3.939, 20.394], [-9.145, 0.994, 20.691], [-7.814, 4.837, 20.698], [-6.481, 2.017, 20.709], [-11.807, -0.03, 20.68], [-10.476, 3.813, 20.684], [-14.467, -1.053, 20.676], [-13.137, 2.791, 20.678], [-17.128, -2.077, 20.691], [-15.797, 1.766, 20.685], [-2.484, 0.227, 20.707], [-1.152, 4.072, 20.703], [-5.15, -0.8, 20.708], [-3.817, 3.044, 20.71], [-11.141, 1.893, 22.71], [-9.81, -0.926, 22.716], [-8.48, 2.918, 22.717], [-13.803, 0.866, 22.706], [-12.472, -1.951, 22.708], [-16.462, -0.158, 22.711], [-15.133, 3.686, 22.708], [-1.816, 2.148, 22.714], [-0.484, 5.991, 22.716], [-4.483, 1.122, 22.722], [-3.15, 4.967, 22.719], [-7.148, 0.099, 22.718], [-5.816, 3.941, 22.718], [-9.146, 0.996, 23.032], [-7.813, 4.839, 23.036], [-6.483, 2.02, 23.039], [-11.808, -0.029, 23.025], [-10.477, 3.814, 23.028], [-14.466, -1.056, 23.028], [-13.138, 2.789, 23.024], [-17.127, -2.08, 23.03], [-15.795, 1.763, 23.031], [-2.482, 0.226, 23.031], [-1.149, 4.069, 23.032], [-5.151, -0.799, 23.035], [-3.816, 3.045, 23.03], [-11.14, 1.896, 24.767], [-9.817, -0.92, 24.772], [-8.483, 2.923, 24.771], [-13.797, 0.86, 24.765], [-12.468, -1.949, 24.767], [-16.461, -0.164, 24.767], [-15.131, 3.682, 24.768], [-1.815, 2.142, 24.765], [-0.489, 5.99, 24.768], [-4.478, 1.121, 24.771], [-3.148, 4.962, 24.768], [-7.149, 0.104, 24.773], [-5.816, 3.947, 24.77], [-9.132, 0.998, 26.044], [-7.809, 4.844, 26.042], [-6.476, 2.032, 26.055], [-11.798, -0.032, 26.04], [-10.476, 3.819, 26.043], [-14.465, -1.059, 26.052], [-13.143, 2.792, 26.031], [-17.13, -2.084, 26.03], [-15.804, 1.752, 26.052], [-2.483, 0.221, 26.033], [-1.154, 4.062, 26.036], [-5.147, -0.788, 26.026], [-3.813, 3.038, 26.01]]}}], "notes_on_the_results": {"notes": ["the search could add or remove atoms at the chemical potentials given, as if from a reservoir, and the interface energy includes what that gained; had the two crystals been their only source, with pure elements left over, the same cells would give 2.33 J/m², or less if those elements reacted in turn"]}, "run_times": ["structure search with the learned potential PET-MAD (350 atoms): 1,823 s on 16 vCPUs (Intel Xeon).", "r²SCAN relaxation in our DFT code (350 atoms): 1,683 s on 60 vCPUs (Intel Xeon).", "r²SCAN single point in our DFT code (350 atoms): 1,338 s on 60 vCPUs (AMD EPYC)."]}